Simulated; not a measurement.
{"formula": "GeSi3", "space_group": "P-4m2", "property": "a dopant's or impurity's charge states, levels and formation energy", "of": {"defect": "Ru on Si's site", "site": ["Si", "1c", 0.5, 0.5, 0.5]}, "series": ["Guests on Si's site in GeSi3 (P-4m2)", "Ru on Si's site in different crystals"], "results": {"r²SCAN": {"method": {"name": "r²SCAN supercell at one k-point, searched from several starting structures in PBEsol, corrected for its size, and set against HSE06's band edges, with the energies of the states that are stable or nearly so from a larger supercell of 96 atoms at four k-points", "program": "VASP 6.6.1 for the supercells and the alignment of the band edges, and our DFT code for the host's permittivities, gap in HSE06 and competing phases, with our own scripts for the search, the relaxations and the size correction", "known_error": "As it's run here, against 33 measured levels of 4d and 5d metals on a site (21 in Si or Ge), this method was 0.18 eV off on average, or 14% of the gap (35% at worst), and mostly too high, where guessing mid-gap is 26% off. Any that it didn't find in the gap (5) count as at its edge. That passed our mark. For impurities of all sorts it missed our pass mark in Ge, since it lacked over a fifth of the levels and it often mistook the change from one guest to another: 29 levels were 24% of the gap off on average, and mostly too high. The tests of the method as it's run here weren't blind: the calculation, and our rules for which values count, were refined after results on those cases had been seen, though nothing was fitted to them. Formation energies were checked only for 8 interstitial 3d metals in Si, and were 0.43 eV (16%) from measured ones on average, and mostly too low.", "formation_energies": "They are VASP's, all lowered by 0.05 eV, which is our DFT code's difference from it on single points at a charge of 0, each with its own elements. That is because VASP's PAW files here are lighter."}, "values": {"host_band_gap_in_HSE06_eV": 0.92, "stable_charges": [0], "further_charges_may_be_stable": true, "transition_levels": [], "formation_energy_with_fermi_level_at_valence_band_top_eV": {"0": 2.5, "-1": 3.57, "-2": 4.91}, "formation_energy_with_fermi_level_in_mid_gap_eV": 2.5, "growth_for_these_energies": {"favours_the_defect": "most", "chemical_potentials_from_elements_at_0_K_eV": {"Ru": -1.7, "Si": 0.0}, "in_equilibrium_with": ["the phases into which the crystal would decompose, in its place", "elemental Si", "solid RuSi₂ from the Materials Project"]}}, "bader_charges": {"method": "Bader's partition of r²SCAN's density in our DFT code, on VASP's structures and spins, in units of e. They are usually much smaller than formal charges.", "doubt": "For this defect, or for many in silicon, our DFT code warned of the partition, or left some electrons in basins without a nucleus. So all these charges may be far off.", "by_the_cell's_charge": {"0": {"guest": -1.3, "atom_that_it_replaces": 0.05, "nearest_neighbours": [{"element": "Si", "count": 4, "mean_charge": 0.54, "in_the_perfect_crystal": 0.17}]}}}, "second_code": {"method": "Our DFT code repeated the stable states in r²SCAN as single points on VASP's structures and spins, with its own PAW files and its own energies of the elements. It then searched each for a lower electronic state, with the spin free and the atoms held. The structures, the band edges, any change in a larger supercell and any hydrogen-like estimate are taken from the first calculation, so those aren't checked.", "formation_energy_from_the_elements_in_mid_gap": {"VASP_eV": 0.86, "dft_eV": 0.81, "difference_as_percent": -5.6}, "search_by_charge": {"0": "It found no state more than 0.05 eV lower."}}}, "HSE06": {"method": {"name": "HSE06 supercell at one k-point, with the atoms relaxed from where r²SCAN left them after a search in PBEsol, and corrected for its size, with r²SCAN's changes of energy in a larger supercell of 96 atoms at four k-points", "program": "Our DFT code, after the semilocal runs in VASP 6.6.1, with our own scripts for the search, the relaxations and the size correction", "known_error": "As it's run here, against 33 measured levels of 4d and 5d metals on a site (21 in Si or Ge), this method was 0.12 eV off on average, or 10% of the gap (32% at worst), and mostly too high, where guessing mid-gap is 26% off. Any that it didn't find in the gap (6) count as at its edge. That passed our mark. For impurities of all sorts it missed our pass mark in Ge, since it lacked over a fifth of the levels and it often mistook the change from one guest to another: 30 levels were 24% of the gap off on average, and mostly too high. The tests of the method as it's run here weren't blind: the calculation, and our rules for which values count, were refined after results on those cases had been seen, though nothing was fitted to them."}, "values": {"host_band_gap_eV": 0.91, "stable_charges": [0], "further_charges_may_be_stable": true, "transition_levels": []}}, "DD-RSH-CAM": {"method": {"name": "DD-RSH-CAM supercell at one k-point, with the atoms relaxed from where r²SCAN left them after a search in PBEsol, and corrected for its size, with r²SCAN's changes of energy in a larger supercell of 96 atoms at four k-points", "program": "Our DFT code, after the semilocal runs in VASP 6.6.1, with our own scripts for the search, the relaxations and the size correction", "known_error": "As it's run here, against 31 measured levels of 4d and 5d metals on a site (21 in Si or Ge), this method was 0.17 eV off on average, or 13% of the gap (32% at worst), and mostly too high, where guessing mid-gap is 25% off. Any that it didn't find in the gap (6) count as at its edge. That passed our mark. It gave no value for 2 more. For impurities of all sorts it missed our pass mark in Ge, since it lacked over a fifth of the levels and it often mistook the change from one guest to another: 30 levels were 23% of the gap off on average, and mostly too high. The tests of the method as it's run here weren't blind: the calculation, and our rules for which values count, were refined after results on those cases had been seen, though nothing was fitted to them."}, "values": {"host_band_gap_eV": 0.86, "stable_charges": [0], "further_charges_may_be_stable": true, "transition_levels": []}}}, "agreement": "The functionals r²SCAN, HSE06 and DD-RSH-CAM agree that this defect stays neutral, with no donor or acceptor level. Further charges may be stable in each. These results aren't independent: the hybrids start from r²SCAN's structures and spins, or from each other's, and try no other charge, and r²SCAN takes HSE06's band edges.", "formation_energy_from_the_elements_in_mid_gap": {"about": "The guest comes from its element at 0 K, and any atom that it replaces returns to its own, so no compound limits their chemical potentials. The Fermi level is in the middle of HSE06's gap, and each method has its own lowest charge there. The elements have r²SCAN's structures and magnetic orders in each method, but for weak moments and moves worth under 0.05 eV, and any change that r²SCAN found in a larger supercell is added in each. Unless it's noted otherwise, the r²SCAN and rev-vdW-DF2 values are VASP's, shifted by our DFT code's difference from it on single points in r²SCAN. The HSE06 value comes from the same code and supercells as its levels, with no dispersion forces. The rev-vdW-DF2 value comes from single points in VASP on r²SCAN's structures and spins, at each charge within 0.5 eV of the lowest in r²SCAN. HSE06's and rev-vdW-DF2's formation energies haven't been checked against measurements. HSE06's value rests on elemental Ru, and a hybrid is poorly suited to a metal with partly filled d bands.", "r²SCAN": {"program": "VASP, shifted towards our DFT code", "charge": 0, "energy_eV": 0.81}, "HSE06": {"program": "our DFT code", "charge": 0, "energy_eV": 0.81, "by_charge_with_fermi_level_at_valence_band_top_eV": {"0": 0.81}}, "rev-vdW-DF2": {"program": "VASP, shifted towards our DFT code", "charge": 0, "energy_eV": 0.9}, "agreement": {"on_the_sign": "they agree", "spread_eV": 0.09, "spread_as_percent_of_the_mean_size": 11}}, "explaining_quantities": {"about": "These are for the first supercell, and the charges that came out stable, except those whose energy is only an estimate. Each functional relaxes from the last one's structure, and stops once it's predicted to gain under 8 meV more (16 in r²SCAN, after its first step), so distances may be a few hundredths of an Å off its own minimum, or still the last one's. One k-point can split bonds that should be equal, by as much as 6% for a soft centre in a narrow gap, and so a splitting of that size doesn't show a real distortion. A guest's move off its site may be false too. Orbitals are Kohn–Sham ones at the supercell's one k-point, which misses the band edges, and count from that functional's own valence-band top with no correction for the cell's charge, so they aren't transition levels. The nearest atoms needn't all be bonded.", "host_band_edges_on_r²SCAN's_structure_with_the_mean_potentials_aligned": {"r²SCAN": {"valence_band_top_eV": 0.0, "conduction_band_bottom_eV": 0.57}, "HSE06": {"valence_band_top_eV": -0.23, "conduction_band_bottom_eV": 0.69}}, "host_static_permittivity_in_r²SCAN_principal_values": [12.4, 12.4, 12.4], "r²SCAN": {"moments_and_shares": "within VASP's atomic spheres", "nearest_atoms_of_the_replaced_atom_Å": {"Si": [2.36, 2.36, 2.36, 2.36]}, "by_charge": {"0": {"nearest_atoms_Å": {"Si": [2.31, 2.31, 2.32, 2.33]}, "guest_off_its_site_Å": 0.04, "largest_move_of_a_host_atom_Å": 0.08, "the_cell's_moment_μB": 0, "highest_filled_orbital": {"eV": -0.42, "percent_on_the_guest": 10}, "lowest_empty_orbital": {"eV": 0.9, "percent_on_the_guest": 45}}}}, "HSE06": {"moments_and_shares": "Hirshfeld's and Voronoi's, in our DFT code", "nearest_atoms_of_the_replaced_atom_Å": {"Si": [2.36, 2.36, 2.36, 2.36]}, "by_charge": {"0": {"nearest_atoms_Å": {"Si": [2.3, 2.31, 2.31, 2.32]}, "guest_off_its_site_Å": 0.04, "largest_move_of_a_host_atom_Å": 0.09, "the_cell's_moment_μB": 0, "highest_filled_orbital": {"eV": -0.45, "percent_on_the_guest": 4}, "lowest_empty_orbital": {"eV": 1.28, "percent_on_the_guest": 23}}}}, "DD-RSH-CAM": {"moments_and_shares": "Hirshfeld's and Voronoi's, in our DFT code", "nearest_atoms_of_the_replaced_atom_Å": {"Si": [2.36, 2.36, 2.36, 2.36]}, "by_charge": {"0": {"nearest_atoms_Å": {"Si": [2.29, 2.29, 2.3, 2.3]}, "guest_off_its_site_Å": 0.05, "largest_move_of_a_host_atom_Å": 0.11, "the_cell's_moment_μB": 0, "highest_filled_orbital": {"eV": -0.45, "percent_on_the_guest": 4}, "lowest_empty_orbital": {"eV": 1.25, "percent_on_the_guest": 22}}}}}, "structure": {"host": {"relaxed_in": "r²SCAN", "relaxed_by": "our DFT code", "cell": {"a": 3.886, "c": 5.493}, "sites": [["Ge", "1a", 0, 0, 0], ["Si", "1c", 0.5, 0.5, 0.5], ["Si", "2g", 0, 0.5, 0.2549]], "starting_structure": "an ordered model of a disordered alloy, made by putting other elements into a structure from the Materials Project or the Crystallography Open Database and relaxing it with the learned potential PET-OMat"}, "defect_in_r²SCAN": {"supercell_vectors_Å": [[-3.886, -7.771, -5.493], [3.886, -7.771, 5.493], [-7.771, 3.886, 5.493]], "the_16_nearest_atoms_from_the_guest_by_charge_Å": {"0": [["Si", -1.88, -0.01, -1.34], ["Si", 1.88, -0.01, -1.36], ["Si", -0.01, 1.93, 1.29], ["Si", -0.01, -1.94, 1.28], ["Ge", 1.94, 1.94, 2.69], ["Ge", 1.93, -1.96, 2.69], ["Ge", -1.95, 1.93, 2.71], ["Ge", -1.95, -1.95, 2.7], ["Si", 3.86, -0.01, -0.04], ["Si", -3.87, -0.01, -0.04], ["Si", 0.0, 3.88, -0.06], ["Si", 0.0, -3.89, -0.07], ["Ge", 1.92, -1.95, -2.79], ["Ge", 1.93, 1.93, -2.79], ["Ge", -1.93, 1.94, -2.79], ["Ge", -1.94, -1.95, -2.78]]}}}, "notes": {"on all the methods": ["Charges from 0 to −4 were calculated, in a supercell of 48 atoms whose images lie 10.3 Å apart. There, at one mean-value k-point, away from Γ, VASP relaxed 47 defect structures with PBEsol, and then, with r²SCAN, the best at each charge that the defect held. A relaxation stops, often at its first step in the second functional, once it is predicted to gain under 4 meV more in the first or 8 meV in the second (16 after its first step), and that gain is counted. One that runs out of steps may have up to 50 meV left. The size correction (after Kumagai and Oba) uses a static permittivity of 12.4. Of the structures in PBEsol, 8 began from random distortions on the reported site, at charges of 0 and −1. Where PBEsol left other forms near the best there, the lowest few were relaxed in r²SCAN too. That stage found no clearly lower state that is counted. Each of two sites of Si had its own search through the charges. The numbers here are for the site Si1, on which the defect costs least in r²SCAN, to within 0.05 eV, at a charge of 0.", "The levels on the other site are only for information, and are from r²SCAN's energies in the first supercell, counted from HSE06's valence-band top. On Si2 it costs 0.24 eV more in mid-gap, and has no level in the gap.", "Only the nearest neighbours are listed, so longer bonds may be left out.", "An element's sites are numbered in the order in which the structure lists them.", "Every value leaves out spin–orbit coupling, which in r²SCAN narrows the host's gap by 0.04 eV (7%).", "The host was relaxed with its symmetry kept. On a coarser k-mesh that both codes took, VASP's gap with the supercell's PAW files differs from our DFT code's in HSE06 by +0.010 eV (+1.1%), and in DD-RSH-CAM by +0.031 eV (+3.5%).", "DD-RSH-CAM's share of exact exchange comes from the electronic permittivity in r²SCAN, and wasn't made self-consistent. Fitted to the screening in the random-phase approximation on r²SCAN's bands, its inverse range is 1.23 Å⁻¹.", "The search can still miss a lower structure. In 91 settled defects of a random sample, twelve further random starting structures at each charge that they held lowered the least energy at some Fermi level by over 0.1 eV in 11, in r²SCAN's first supercell. The median of those falls was 0.4 eV (17% of the gap), and the largest 1.9 eV. Counting unstable charges too, 27 of 424 states fell by over 0.1 eV. This record's values include no such further random structures.", "To scale any error here, 0.1 eV is 11% of this crystal's gap in HSE06. The tests and other runs of ours that the methods' notes cite mostly used earlier builds of the programs."], "on r²SCAN": ["Aligned by the mean electrostatic potential, HSE06's valence-band top lies 0.23 eV below r²SCAN's, and its conduction-band bottom 0.12 eV above r²SCAN's, whose gap is 0.57 eV with the supercell's settings. Unless it is said below, a deep level stays put while those edges move, so its depth changes by that edge's shift.", "With r²SCAN, VASP also relaxed the states that are stable or nearly so in a larger supercell, of 96 atoms whose images lie 13.5 Å apart, and corrected them likewise. That changed their energies by +0.18 eV at 0 and +0.18 eV at −1. In that cell they and the perfect crystal were last relaxed with four k-points in place of one, which by itself changed their energies by up to 0.13 eV. The results include those changes, while the structures are the first cell's. Any other charge takes the change of the nearest one that was repeated. Counting from the valence-band top, the first cell alone gave no level in the gap. A still larger cell might move the formation energy by up to as much again, either way.", "The defect is neutral at every Fermi level, with no level in the gap. No negative state was found to be stable in the gap (though the crossing (0/−1) lies only 0.14 eV inside the conduction band).", "At a charge of 0, it has 4 Si at 2.32 Å, where Si had 4 Si at 2.36 Å.", "These energies put the crystal 8 meV per atom above its competing phases of other formulas, which is within the functional's error, so it is taken as level with them, which narrows the chemical potentials' range or fixes them.", "Where Ru has a partly filled d or f shell, its levels are less sure, since r²SCAN misplaces such a shell. No run was made at a positive charge, since the search stops where PBEsol shows no level of the defect's own for more holes, so such a state isn't ruled out.", "The chemical potentials rest on energies at 0 K in r²SCAN, by our DFT code, of the elements, the host and any competing phases, each relaxed within its symmetry and searched for lower magnetic states in small cells. Those phases were picked from lists of known and predicted crystals by earlier calculations and learned potentials' estimates, so one may have been missed. Unmeasured cells that seem to be only the host with a little of the guest weren't counted.", "The potentials depend on a compound of which our lists have no measured structure. If it isn't really so stable, the defect would usually cost less."], "on HSE06": ["Our DFT code then relaxed the perfect cell and three of the defect's structures in HSE06, on the same lattice. The perfect cell's atoms hardly moved. The valence-band top and the gap of 0.91 eV are HSE06's by our DFT code for the crystal's own cell, whose atoms were relaxed likewise, but on a k-mesh and with its symmetry kept. That narrowed the gap by 0.01 eV.", "At each structure's end our DFT code searched for a lower electronic state, with the net spin free. The atoms were held in that search, so it can miss a state that is lower only once they have moved. For the states that count it found none more than 0.03 eV lower.", "With r²SCAN, VASP also relaxed the states that are stable or nearly so in a larger supercell, of 96 atoms whose images lie 13.5 Å apart, and corrected them likewise. That changed their energies by +0.18 eV at 0 and +0.18 eV at −1. In that cell they and the perfect crystal were last relaxed with four k-points in place of one, which by itself changed their energies by up to 0.13 eV. HSE06 wasn't run in that cell, and its energies at those charges are given the same changes. Any other charge takes the change of the nearest one that was repeated.", "The defect is neutral at every Fermi level, with no level found in the gap. No positive state was found to be stable in the gap. No negative state was found to be stable in the gap (though the crossing (0/−1) lies only 0.10 eV inside the conduction band).", "Counting from the valence-band top, the study from r²SCAN's energies, in HSE06's gap of 0.92 eV on r²SCAN's structure, has no level in the gap.", "At a charge of 0, it has 4 Si at 2.31 Å, where Si had 4 Si at 2.36 Å.", "The defect's own relaxation in HSE06 gained 0.00 eV at 0, 0.00 eV at −1 and 0.01 eV at −2.", "Where Ru has a partly filled d or f shell, its levels are less sure, since its starting structures and spins come from semilocal functionals, and a hybrid too can misplace such a shell. No run was made at a positive charge, since the search stops where PBEsol shows no level of the defect's own for more holes, so such a state isn't ruled out."], "on DD-RSH-CAM": ["Our DFT code then relaxed the perfect cell and three of the defect's structures in DD-RSH-CAM, on the same lattice. The perfect cell's atoms hardly moved. The valence-band top and the gap of 0.86 eV are DD-RSH-CAM's by our DFT code for the crystal's own cell, whose atoms were relaxed likewise, but on a k-mesh and with its symmetry kept. That narrowed the gap by 0.03 eV. DD-RSH-CAM's share of exact exchange falls from 100% at short range to 8% at long range, which is the inverse of the crystal's electronic permittivity, and is half way between at 0.4 Å.", "At each structure's end our DFT code searched for a lower electronic state, with the net spin free. The atoms were held in that search, so it can miss a state that is lower only once they have moved. For the states that count it found none more than 0.03 eV lower.", "With r²SCAN, VASP also relaxed the states that are stable or nearly so in a larger supercell, of 96 atoms whose images lie 13.5 Å apart, and corrected them likewise. That changed their energies by +0.18 eV at 0 and +0.18 eV at −1. In that cell they and the perfect crystal were last relaxed with four k-points in place of one, which by itself changed their energies by up to 0.13 eV. DD-RSH-CAM wasn't run in that cell, and its energies at those charges are given the same changes. Any other charge takes the change of the nearest one that was repeated.", "The defect is neutral at every Fermi level, with no level found in the gap. No positive state was found to be stable in the gap. No negative state was found to be stable in the gap (though the crossing (0/−1) lies only 0.12 eV inside the conduction band).", "Counting from the valence-band top, the study from r²SCAN's energies, in HSE06's gap of 0.9 eV, has no level in the gap.", "At a charge of 0, it has 4 Si at 2.30 Å, where Si had 4 Si at 2.36 Å.", "The defect's own relaxation in DD-RSH-CAM gained 0.01 eV at 0, 0.01 eV at −1 and 0.02 eV at −2.", "Where Ru has a partly filled d or f shell, its levels are less sure, since its starting structures and spins come from semilocal functionals, and a hybrid too can misplace such a shell. No run was made at a positive charge, since the search stops where PBEsol shows no level of the defect's own for more holes, so such a state isn't ruled out."]}, "run_times": ["HSE06 single point, with a search for lower states, in our DFT code (48 atoms): 95 s on 8 vCPUs (AMD EPYC).", "HSE06 relaxation, with a search for lower states, in our DFT code, 4 runs (48 atoms): 81 to 196 s each on 8 vCPUs (AMD EPYC, Intel Xeon).", "HSE06 band edges of the host in our DFT code, 2 runs (4 atoms): 7 to 11 s each on 16 vCPUs (AMD EPYC, Intel Xeon).", "HSE06 relaxation of the host's own cell in our DFT code (4 atoms): 11 s on 8 vCPUs (Intel Xeon).", "DD-RSH-CAM single point, with a search for lower states, in our DFT code (48 atoms): 224 s on 8 vCPUs (Intel Xeon).", "DD-RSH-CAM relaxation, with a search for lower states, in our DFT code, 4 runs (48 atoms): 62 to 302 s each on 8 vCPUs (AMD EPYC, Intel Xeon).", "DD-RSH-CAM band edges of the host in our DFT code, 2 runs (4 atoms): 9 to 14 s each on 16 vCPUs (AMD EPYC, Intel Xeon).", "DD-RSH-CAM relaxation of the host's own cell in our DFT code (4 atoms): 11 s on 8 vCPUs (AMD EPYC).", "HSE06 single point of a reference in our DFT code, 2 runs (2 atoms): 9 to 35 s each on 8 vCPUs (AMD EPYC).", "r²SCAN single point, with a search for lower states, in our DFT code, 2 runs (48 atoms): 80 to 105 s each on 8 vCPUs (Intel Xeon).", "r²SCAN single point of a reference in our DFT code, 2 runs (2 atoms): 3 to 6 s each on 8 vCPUs (AMD EPYC)."]}